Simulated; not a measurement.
{"what": "the O 1s XPS line at a defect", "defect": "La in place of Al", "place": "2.4 Å from the electrode's outer plane at interface 1", "stack": "amorphous Al₂O₃ between Mo(110) electrodes with 6.2 more O per nm²", "series": ["XPS lines: Impurities in place of the oxide's cation at interface 1, in a stack of amorphous Al₂O₃ between Mo(110) electrodes with 6.2 more O per nm², by the element", "XPS lines: La in place of the oxide's cation at the interface, for amorphous Al₂O₃ between electrodes, by the electrode"], "model": "The clean cell has 259 atoms and an area of 112 Å², with sides of 10.3 and 10.9 Å. It repeats the electrode and the oxide with no vacuum, so it's a shorted capacitor with two interfaces, whose outer planes of metal are 19.3 Å apart. The electrode is 5 atomic planes of bcc Mo(110). It has r²SCAN's lattice. The oxide has 7 O atoms beyond its formula for each interface. So thin a glass lies partly in layers along the electrodes. The learned potential PET-MAD melted the oxide and cooled it over 19 ps to its bulk's density, with springs that kept the electrode whole and the layers from mixing. r²SCAN took one of 3 such stacks, in which less space charge was frozen than in the lowest, tried 14 local disturbances on it (none of the last round lowered it by over 0.06 eV), and relaxed its atoms and period. It is one model, and a real interface has many structures. A barrier comes from a straight line through the oxide's inner potentials, extended towards the metal, though in a glass they can bend. ", "method": "XPS binding energies by ΔSCF in VASP 6.6.1, with plane waves to 420 eV and PAW potentials, in the meta-GGA r²SCAN, the meta-GGA LAK and the GGA PBEsol, each self-consistent. A binding energy is the total energy with one core electron taken from one atom, less the ground state's, with the atoms held. The valence electrons relax about the hole. The hole is spherical and has no spin, and the other core electrons are frozen, so there are no multiplets, spin–orbit splittings, satellites or widths. The structures were relaxed beforehand in our DFT code's r²SCAN. The runs have the one k-point (¼, ¼, 0), 0.2 eV of Gaussian smearing and no spin. The electron goes to the Fermi level, so the cell stays neutral. The hole's periodic images are removed by this study's own model of a Gaussian charge between grounded plates, with the oxide's calculated optical permittivity. The metal's electrons screen the hole, partly on its own atom, whose gain is counted in the bands within about 1 eV of the Fermi level. Holes are made only in the metal and within about 5.5 Å of it, since in so small a cell a further one and its images can pull the oxide's conduction band down to the Fermi level. The defect has the lowest form that a search found near its site, from starts that were built by rule or proposed by learned potentials. It's named as it was built, and its bonds show what it became. Only a few of the added and near atoms have a hole. Most near ones were picked for a bond to an added atom or for the largest change of their potential in our DFT code, so they aren't typical. The Fermi level sets its charge. Its own images are removed by that model too, with the static permittivity and a charge that is fitted to the far atoms' levels. The PAW files are Al_GW, La, Mo_sv and O. Where mixing didn't settle, a run went on by direct minimisation, and any error from FEXCP is that first try's.", "known_errors": "Against measurements, this study's HSE06 values (r²SCAN's at metals) were off on average by 0.32 eV (28.4%) in 55 shifts of atoms at interfaces or defects (with the right sign in 50 of the 51 of 0.3 eV or more), 0.33 eV (12.1%) in 16 shifts between layers (with the right sign in 16 of the 16 of 0.3 eV or more) and 0.42 eV (42% of a typical shift of 1 eV) in 38 lines counted from another element's or from a metal's Fermi level. Our marks are 25% with nine right signs in ten for each of the first two groups, and 0.5 eV for the third. By those, the first misses. Without GeO₂'s values, whose miss led us to change Ge's PAW file, the first group was 0.29 eV (26.6%) off, and the first misses. 49 more measured values have no calculated one. A measured peak's assignment to a bonding is itself often inferred, and some were measured on another shell, as Ga's and Ge's 3d. Of the shifts in the first two groups, O's 12 were 0.50 eV (32.1%) off. As a test of the frozen core, HSE06's shifts between gas molecules were set against all-electron ΔSCF in PySCF: O 1s was, on average over 15 shifts, 0.02 eV (1%) off. The oxide's binding energies include this model's interface dipole, and are probably too high: against 18 measurements, such stacks' barriers for electrons in our DFT code's HSE06 were 0.8 eV off on average (25%) with oxidised interfaces and 1.3 eV (42%) with stoichiometric ones, mostly too low. In r²SCAN, in two stacks on Ru, a 4 × 4 mesh of k-points lowered the metal's line by 0.12 to 0.13 eV, which can be most of a metal atom's shift, and six of the oxide's by up to 0.06 eV (6% of a shift of 1 eV). In four stacks, twice the area moved eight of the oxide's lines by −0.07 to +0.12 eV. It raised most those whose hole draws part of an electron into the oxide, as happens where the barrier is low. ", "notes": ["No hole was made on La, as in tests that pulled its empty 4f shell under the filled levels, and didn't converge."], "conventions": "A shift is positive where the binding energy is higher, and counts from a layer's mean line in the clean stack: O 1s from that of the amorphous Al₂O₃. A mean line is that of the layer's regular inner atoms, with their mean initial state and the mean screening of up to three of them. In the oxide they are those 3 to 5.5 Å from the metal, which screens them more than it would a thick film, and so unevenly that this zero is uncertain by a few tenths of an eV. A shift's initial-state part is that of the core's Kohn–Sham level in the ground state, and its final-state part is the rest, which comes from how the hole is screened. Each binding energy is calculated as a difference from the same line in a gas, and put on an absolute scale by the measured O 1s at 539.9 eV in H₂O (as given in Huang, J. Chem. Theory Comput., 20, 7990, 2024). A shift uses no measured value. Bader charges are our DFT code's, in r²SCAN, without the hole. Atoms keep their numbers in the clean stack. A depth counts from the plane that divides two layers, which an interface's own atoms can lie on either side of. Added atoms follow the last. A change is an atom's binding energy with the defect, less its own in the clean stack. Places in Å count from the defect's centre, with z across the layers.", "mean_lines_of_the_clean_stack": [{"line": "O 1s", "layer": "amorphous Al₂O₃", "inner_atoms": 34, "of_which_a_hole_counts_in_the_mean": 3, "shift_eV": "the zero", "O 1s binding energy from the Fermi level, eV": {"r²SCAN": 531.95, "LAK": 531.96, "PBEsol": 531.96}, "standard_deviation_of_their_initial_state_shifts_in_PBEsol_eV": 0.45, "part of the line that is screening by the other layers, in the continuum model, eV": -0.55}], "the_same_atoms_in_the_clean_stack": [{"atom": "O227", "place": "3.2 Å into the amorphous Al₂O₃ from the electrode's outer plane at interface 1", "bonds_angstrom": {"Al225": 1.723, "Al113": 1.843, "Al222": 1.894}, "bond_angles_degrees": [95, 120, 143], "bader_charge": -1.71, "O 1s shift, eV": {"r²SCAN": -0.6, "LAK": -0.63, "PBEsol": -0.55}, "parts_of_PBEsol's_shift_eV": {"initial_state": -0.48, "final_state": -0.07}, "O 1s binding energy from the Fermi level, eV": {"r²SCAN": 531.35, "LAK": 531.34, "PBEsol": 531.41}, "its_gain_of_electrons_with_the_hole_in_r²SCAN": 0.0}, {"atom": "O147", "place": "3.4 Å into the amorphous Al₂O₃ from the electrode's outer plane at interface 1", "bonds_angstrom": {"Al225": 1.788, "Al174": 1.815, "Al217": 2.121, "Al201": 2.135}, "bader_charge": -1.74, "O 1s shift, eV": {"r²SCAN": 0.32, "LAK": 0.3, "PBEsol": 0.3}, "parts_of_PBEsol's_shift_eV": {"initial_state": 0.47, "final_state": -0.17}, "O 1s binding energy from the Fermi level, eV": {"r²SCAN": 532.27, "LAK": 532.26, "PBEsol": 532.26}, "its_gain_of_electrons_with_the_hole_in_r²SCAN": 0.0}], "with_the_defect": [{"place": "2.4 Å into the amorphous Al₂O₃ from the electrode's outer plane at interface 1", "new_bonds_angstrom": {"O97–La260": 2.21, "O150–La260": 2.59, "O214–La260": 2.28, "O227–La260": 2.3, "O247–La260": 3.09, "O251–La260": 2.35}, "broken_bonds_angstrom": {"Mo80–O165": 2.94, "O147–Al217": 2.93}, "atoms_with_a_hole": [{"atom": "O227", "which": "bonded to the added La", "place": "3.5 Å into the amorphous Al₂O₃ from the electrode's outer plane at interface 1", "bonds_angstrom": {"Al225": 1.717, "Al222": 1.863, "La260": 2.295}, "bond_angles_degrees": [98, 101, 158], "bader_charge": -1.61, "O 1s shift, eV": {"r²SCAN": -1.23, "LAK": -1.25, "PBEsol": -1.14}, "parts_of_PBEsol's_shift_eV": {"initial_state": -0.84, "final_state": -0.3}, "O 1s binding energy from the Fermi level, eV": {"r²SCAN": 530.72, "LAK": 530.71, "PBEsol": 530.82}, "its_gain_of_electrons_with_the_hole_in_r²SCAN": 0.0, "change_eV": {"r²SCAN": -0.63, "LAK": -0.63, "PBEsol": -0.59}, "parts_of_PBEsol's_change_eV": {"initial_state": -0.36, "final_state": -0.23}}, {"atom": "O147", "which": "3.5 Å from the defect's centre", "place": "3.5 Å into the amorphous Al₂O₃ from the electrode's outer plane at interface 1", "bonds_angstrom": {"Al225": 1.764, "Al174": 1.791, "Al201": 2.01}, "bond_angles_degrees": [89, 119, 142], "bader_charge": -1.73, "O 1s shift, eV": {"r²SCAN": -0.06, "LAK": -0.05, "PBEsol": -0.06}, "parts_of_PBEsol's_shift_eV": {"initial_state": 0.05, "final_state": -0.11}, "O 1s binding energy from the Fermi level, eV": {"r²SCAN": 531.89, "LAK": 531.91, "PBEsol": 531.9}, "its_gain_of_electrons_with_the_hole_in_r²SCAN": 0.0, "change_eV": {"r²SCAN": -0.38, "LAK": -0.35, "PBEsol": -0.37}, "parts_of_PBEsol's_change_eV": {"initial_state": -0.43, "final_state": 0.06}}], "near_atoms_angstrom": {"La260": [0.0, 0.0, 0.0], "O97": [0.37, 1.91, 1.05], "O214": [0.69, -1.44, 1.62], "O227": [-1.83, -0.82, 1.11], "O251": [1.95, -0.37, -1.26], "O150": [-0.42, -2.22, -1.26], "Mo67": [1.05, 0.89, -2.66], "O247": [-2.83, 0.43, -1.15], "Al225": [-3.05, 0.3, 0.64], "Al222": [-0.95, -2.05, 2.19], "O168": [2.81, 0.48, 1.5], "Mo71": [-1.53, -1.18, -2.62], "Al226": [2.31, -1.11, 2.2], "Mo80": [-1.6, 1.6, -2.54], "Mo70": [1.29, -1.95, -2.47], "Al142": [1.99, 2.15, 1.78], "O147": [-2.72, 1.96, 1.13]}, "PBEsol's initial-state changes of the near atoms' lines, with no hole, eV": {"O97 1s": -0.16, "O214 1s": -0.31, "O227 1s": -0.36, "O251 1s": -0.04, "O150 1s": 0.0, "Mo67 3d": -0.17, "O247 1s": -0.05, "Al225 2p": -0.29, "Al222 2p": -0.3, "O168 1s": 0.09, "Mo71 3d": -0.12, "Al226 2p": 0.01, "Mo80 3d": -0.15, "Mo70 3d": 0.08, "Al142 2p": 0.02, "O147 1s": -0.43}}], "agreement_of_the_functionals_on_the_changes": {"margin": 0.1, "all methods": {"on_each_atom's_sign": {"agree": 2, "disagree": 0}, "on_each_pair's_order": {"agree": 1, "disagree": 0}}, "LAK against r²SCAN": {"on_each_atom's_sign": {"agree": 2, "disagree": 0}, "on_each_pair's_order": {"agree": 1, "disagree": 0}, "mean_difference": 0.015, "mean_absolute_difference_as_percent_of_the_mean_size": 3.0, "mean_absolute_difference_in_changes_between_atoms_as_percent_of_their_mean_size": 12.0}, "PBEsol against r²SCAN": {"on_each_atom's_sign": {"agree": 2, "disagree": 0}, "on_each_pair's_order": {"agree": 1, "disagree": 0}, "mean_difference": 0.025, "mean_absolute_difference_as_percent_of_the_mean_size": 5.0, "mean_absolute_difference_in_changes_between_atoms_as_percent_of_their_mean_size": 12.0}}, "median minutes for one hole on 32 CPUs, with each functional starting from the last one's orbitals": {"PBEsol": 7.7, "r²SCAN": 5.0, "LAK": 4.7}, "run_times": ["single points of the ground state in VASP, in PBEsol, then r²SCAN, then LAK, 2 runs (259 atoms): 873 to 910 s each on 32 vCPUs (AMD EPYC, Intel Xeon).", "single points with a core hole in VASP, in PBEsol, then r²SCAN, then LAK, 6 runs (259 atoms): 919 to 1,702 s each on 32 vCPUs (AMD EPYC, Intel Xeon)."]}